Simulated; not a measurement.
{"formula": "SrAg6Al6", "space_group": "Immm", "property": "relaxed structure and formation energy", "method": {"name": "r²SCAN", "program": "dft", "known_error": "On alloys and other crystals with few anions or none in our tests, it missed measured formation enthalpies by 0.05 eV per atom and volumes by 1.5% on average. Its competing phases and elements may have used any of our builds. Put on one zero, their energies agreed within 0.13 meV per atom in nine of ten, but about one magnetic run in fifty ended in another state."}, "notes": ["A learned potential took the relaxation's first steps, and DFT finished it. No distortion of lower symmetry was looked for, except any that an order of spins or orbitals brings, so the crystal may be unstable against one.", "The hull is built from a list of measured and predicted phases of these elements, in the same method. Most of those were relaxed by a learned potential and then loosely by DFT, which in a few left the potential's cell as it was.", "In our tests the cohesive energies of 22 transition metals missed by 0.4 eV per atom on average, and a compound carries its elements' errors in proportion.", "The states at the Fermi level are averaged over about 0.1 eV.", "A label such as Ag1 counts that element's sites, in the structure's order.", "The formation energy is relative to fcc Sr (ferromagnetic in r²SCAN, unlike the real metal; the moments lower that metal by about 8 meV per Sr atom), fcc Ag and fcc Al.", "Our list of phases has no other structure of this formula, so none was compared."], "values": {"formation_energy_eV_per_atom": -0.148, "energy_above_hull_meV_per_atom": 17, "cohesive_energy_eV_per_atom": 3.27, "band_gap_eV": 0.0, "states_at_fermi_level_per_eV_per_atom": 0.24, "unenhanced_sommerfeld_coefficient_mJ_per_K2_per_mol_of_atoms": 0.57, "density_g_per_cm3": 6.37, "volume_Å3_per_atom": 17.99, "magnetic_order": "none", "dimensions_of_bonding": 3, "is_polar": false, "nearest_neighbours_Å": {"Ag–Al": 2.7, "Al–Al": 2.7, "Sr–Ag": 3.14}, "neighbours": {"Sr": "8 Ag (2 at 3.14, 2 at 3.29 and 4 at 3.30 Å) and 12 Al (4 at 3.45 and 8 at 3.56 Å)", "Ag1": "6 Al (4 at 2.85 and 2 at 2.87 Å), 7 Ag (1 at 2.90, 2 at 3.18 and 4 at 3.38 Å) and 1 Sr at 3.14 Å", "Ag2": "6 Al at 2.82 Å, 7 Ag (1 at 2.87, 2 at 3.04 and 4 at 3.38 Å) and 1 Sr at 3.29 Å", "Ag3": "6 Al (4 at 2.70 and 2 at 2.88 Å), 4 Ag (2 at 3.04 and 2 at 3.18 Å) and 2 Sr at 3.30 Å [distorted icosahedron]", "Al1": "4 Al at 2.73 Å, 6 Ag (2 at 2.82, 2 at 2.87 and 2 at 2.88 Å) and 2 Sr at 3.45 Å [distorted icosahedron]", "Al2": "4 Al (2 at 2.70 and 2 at 2.73 Å), 6 Ag (2 at 2.70, 2 at 2.82 and 2 at 2.85 Å) and 2 Sr at 3.56 Å [icosahedron]"}, "lowest_mixture_of_other_formulas": [{"formula": "SrAg2Al3", "space_group": "P6/mmm", "share_of_atoms": 0.462, "formation_energy_eV_per_atom": -0.302, "structure_is_from": "Alexandria"}, {"formula": "AgAl", "space_group": "Pmmn", "share_of_atoms": 0.385, "formation_energy_eV_per_atom": -0.043, "structure_is_from": "Alexandria"}, {"formula": "Ag3Al", "space_group": "R3", "share_of_atoms": 0.154, "formation_energy_eV_per_atom": -0.064, "structure_is_from": "the Materials Project"}], "energy_above_that_mixture_meV_per_atom": 17}, "structure": {"cell": {"a": 5.392, "b": 9.167, "c": 9.463}, "sites": [["Sr", "2a", 0, 0, 0], ["Ag", "4g", 0, 0.342, 0], ["Ag", "4i", 0, 0, 0.3481], ["Ag", "4j", 0.5, 0, 0.2008], ["Al", "4h", 0, 0.2645, 0.5], ["Al", "8k", 0.25, 0.25, 0.25]], "relaxed_in": "r²SCAN", "before_relaxation": {"source": "a calculated one from the Alexandria database", "space_group": "Immm", "cell": {"a": 5.457, "b": 9.236, "c": 9.52}, "sites": [["Sr", "2a", 0, 0, 0], ["Ag", "4g", 0, 0.3414, 0], ["Ag", "4i", 0, 0, 0.3479], ["Ag", "4j", 0.5, 0, 0.2006], ["Al", "4h", 0, 0.2667, 0.5], ["Al", "8k", 0.25, 0.25, 0.25]]}}, "notes_on_the_results": {"notes": ["The relaxed crystal is itself among the listed phases, one from Alexandria.", "No lower state came from starting with parallel spins."]}, "run_times": {"relaxation_and_ground_state": ["The learned potential PET-MAD, first guess at the structure, which DFT may not use (13 atoms): 13 s on 4 vCPUs (AMD EPYC).", "r²SCAN single point, 4 runs (13 atoms): from 11 s (160 k-points, light settings) to 19 s (160 k-points, spin-polarised, light settings) on 4 vCPUs (AMD EPYC), summing to 57 s.", "r²SCAN single point (13 atoms, 384 k-points): 11 s on 16 vCPUs (AMD EPYC).", "r²SCAN relaxation (13 atoms, 160 k-points, 6 steps): 11 s on 16 vCPUs (AMD EPYC).", "r²SCAN single point with band energies (13 atoms, 180 k-points, bands at 182 k-points): 15 s on 16 vCPUs (AMD EPYC).", "Together these used 15 vCPU-minutes."]}}